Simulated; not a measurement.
{"case": "F as an interstitial at the interface of TiN(001) on Si(001)", "method": "The results below are calculated by density functional theory, and not measured. Each follows the name of its functional. The learned potential PET-MAD relaxed 224 starting structures. From its lowest, the roomiest holes and displacements of the best, r²SCAN in our DFT code (PAW, 500 eV, Gaussian smearing of 0.1 eV) relaxed 24 to 0.02 eV/Å on a shifted 3×3 k-mesh, and gave the listed sites' values on 5×5. The slab has a dipole correction. Its two ends are held, at the distance that PET-MAD's relaxation or else the clean cell gave, unless r²SCAN's stress across it was over 0.3 GPa and so reset that. HSE06, also in our DFT code, ran on the whole cell at r²SCAN's structures. Its value is its difference from r²SCAN on 2×2, added to r²SCAN's. Taking that on 2×2 with another shift instead moves the energies and shifts that are given by up to 0.09 eV. For 4 of HSE06's sites our DFT code warned that a state with a gap or unpaired electrons might lie lower, which wasn't pursued. Band edges are the bulk crystal's in the same functional, placed in the cell by the potential at its atoms. For the lower density, only each region's lowest site, and any undistorted rival of a distorted one, were relaxed again by r²SCAN in a wider cell, with spin where they had it and values on 3×3. The meshes leave a change of under about 0.03 eV between the densities unresolved. A site has spin only where a moment is given. Nothing has spin–orbit coupling.", "check_against_measurements": "This method failed its check against measurements: r²SCAN missed 14 segregation and partition energies at silicides and germanides by 0.46 eV (root mean square), against 0.28 eV for guessing zero, though nearly all of those rest on one study each and about half weren't at equilibrium. Its shifts at the lowest site missed 22 measured changes in the effective barrier, mostly at unknown densities of dopant, by 0.26 eV, against 0.29 eV for guessing no change, and had the right sign for only 11 of the 15 that were 0.1 eV or more. No measurement tested the segregation energy from the semiconductor's interior, which site is lowest, the barriers themselves, or any value in HSE06 or at the lower density.", "numerical_checks": "In 24 cases at contacts, r²SCAN single points in VASP came within 0.08 eV of our DFT code's for one segregation energy each and any shift, and a finer k-mesh moved those by up to 0.04 eV. A longer search found no lower site for that energy but for a form of Se in Si that only a dense sheet can take. A slab thinner by a fifth moved four dopants' energies at one contact by up to 0.07 eV from the semiconductor's interior and 0.13 eV from the metal's.", "limits": "This is one ordered interface at 0 K, with one dopant atom in each cell. It has no steps, dislocations, vacancies, clusters or second phases, which can dominate a real sample, and nothing tests whether so much of the dopant would dissolve.", "interface": "Calculated figures here are r²SCAN's, unless another method is named. TiN (rock salt, space group Fm-3m, with a = 4.23 Å before straining) is laid with its (001) face on Si(001), and its [1 0 0] direction along the semiconductor's [3 1 0]. The semiconductor has r²SCAN's own lattice, and the contact is strained to fit it, by +1.7% both along that direction and across it. That leaves it under a mean tension of 7.1 GPa, which a relaxed film lacks. That stress lowers a dopant's energy inside the contact by about 0.22 eV for each 5 Å³ that it adds, and does the opposite for one that shrinks the crystal. This orientation was picked because it fits a small cell, and needn't be the one in which a real film grows. The Si ends in a plane of 5 Si, with 2 bonds between those atoms. The next plane has 8 Ti and 8 N, and the one over it 8 Ti and 8 N. The bonds from the semiconductor to the contact, up to 1.2 times the sum of the covalent radii, are 6 Si–Ti of 2.56 to 2.91 Å and 2 Si–N of 1.84 to 1.86 Å. The slab has 30 Å of the semiconductor under 15 Å of the contact. The contact's far face is held on the strained crystal's sites, and is bare. Hydrogen closes every bond of the semiconductor's far face. The learned potential PET-MAD searched over where the contact begins and how the two lie, and r²SCAN relaxed 2 of its lowest structures. The lowest of those was taken. Short anneals with that potential then found no lower arrangement of the same atoms, and in r²SCAN another is only 0.18 eV higher. The search may have missed a lower structure, and kept only abrupt ones, so any mixing or further reaction of the two crystals is left out. The structure wasn't compared with a measured one.", "definitions": "The segregation energy is that of the cell with F on the lowest site found at the interface, less that with it on the lowest found in one side's interior, both as an interstitial. It is negative where the dopant prefers the interface, which reaches from about 3.0 Å under the boundary to 4.3 Å over it. The boundary is the height at which Si, below, meets TiN. The energies in sites count from that lowest site at the interface. Every cell is neutral and has one dopant, so in an interior too the dopants form a sheet. Its carriers can pass to the other side, 1 to 2 nm away, so that reference isn't a bulk crystal's at a set Fermi level. The shift is the doped cell's barrier for electrons less the clean cell's, from the electrostatic potential at the deep atoms of each side, so that it includes any band bending in the first 1 to 2 nm. The barrier for holes changes by as much the other way. A barrier lies between the Fermi level and a band edge of bulk Si, and is negative where the Fermi level is in that band. F was also tried in place of Si, with DFT only where the potential put that near the lowest. Sites that replace different atoms are compared at the chemical potentials that the crystals Si and TiN set. It wasn't tried in place of Ti or N, where it may lie lower.", "warnings": ["HSE06 had a coarse k-mesh here, on which other contacts' shifts were up to about 0.1 eV off.", "In r²SCAN the fit leaves TiN under a mean tension of 7.1 GPa, which can move a misfitting dopant's energy there by tenths of an eV from a relaxed film's."], "dopant_density_in_1e14_per_cm2": 1.35, "segregation_energy_eV": {"from the interior of Si": {"r2SCAN": -2.57, "HSE06": -2.59}, "from the interior of TiN": {"r2SCAN": -5.52, "HSE06": -5.39}}, "electron_barrier_shift_eV": {"r2SCAN": 0.03, "HSE06": 0.04}, "lowest_site_at_the_interface": {"relaxed_in": "r2SCAN", "place": "the interface", "sort": "as an interstitial", "height_over_the_boundary_A": -0.9, "neighbours": "1 Si at 1.69 Å and 1 Ti at 2.16 Å"}, "partition_energy_eV": {"inside TiN less inside Si": {"r2SCAN": 2.95, "HSE06": 2.79}}, "barriers_eV": {"r2SCAN": {"clean": {"for electrons": 0.54, "for holes": 0.24}, "doped": {"for electrons": 0.57, "for holes": 0.21}}, "HSE06": {"clean": {"for electrons": 0.68, "for holes": 0.47}, "doped": {"for electrons": 0.72, "for holes": 0.43}}}, "at_a_lower_density_in_r2SCAN": {"dopant_density_in_1e14_per_cm2": 0.67, "segregation_energy_eV": {"from the interior of Si": -2.51, "from the interior of TiN": -5.58}, "electron_barrier_shift_eV": 0.01, "neighbours_at_the_interface": "1 Si at 1.69 Å and 1 Ti at 2.19 Å"}, "sites": [{"relaxed_in": "r2SCAN", "place": "the interior of Si", "sort": "as an interstitial", "height_over_the_boundary_A": -16.7, "neighbours": "2 Si at 1.76 Å", "counts_as_the_interface": false, "energy_eV": {"r2SCAN": 2.57, "HSE06": 2.59}, "raises_the_upper_ends_levels_against_the_lowers_by_eV": {"r2SCAN": 0.61}}, {"relaxed_in": "r2SCAN", "place": "the interface", "sort": "as an interstitial", "height_over_the_boundary_A": -0.9, "neighbours": "1 Si at 1.69 Å and 1 Ti at 2.16 Å", "counts_as_the_interface": true, "energy_eV": {"r2SCAN": 0.0, "HSE06": 0.0}, "electron_barrier_shift_eV": {"r2SCAN": 0.03, "HSE06": 0.04}}, {"relaxed_in": "r2SCAN", "place": "the interface", "sort": "as an interstitial", "height_over_the_boundary_A": -0.9, "neighbours": "1 Si at 1.71 Å and 1 Ti at 2.16 Å", "largest_move_of_another_atom_A": 0.7, "counts_as_the_interface": true, "energy_eV": {"r2SCAN": 0.13, "HSE06": 0.13}, "electron_barrier_shift_eV": {"r2SCAN": 0.05, "HSE06": 0.05}}, {"relaxed_in": "r2SCAN", "place": "the interface", "sort": "as an interstitial", "height_over_the_boundary_A": -0.8, "neighbours": "1 Ti at 1.88 Å", "counts_as_the_interface": true, "energy_eV": {"r2SCAN": 0.19}, "electron_barrier_shift_eV": {"r2SCAN": 0.16}}, {"relaxed_in": "r2SCAN", "place": "the interface", "sort": "as an interstitial", "height_over_the_boundary_A": -0.8, "neighbours": "1 Ti at 1.87 Å", "counts_as_the_interface": true, "energy_eV": {"r2SCAN": 0.23}, "electron_barrier_shift_eV": {"r2SCAN": 0.17}}, {"relaxed_in": "r2SCAN", "place": "the interior of TiN", "sort": "as an interstitial", "height_over_the_boundary_A": 6.3, "neighbours": "4 Ti at 2.00 to 2.03 Å", "counts_as_the_interface": false, "energy_eV": {"r2SCAN": 5.52, "HSE06": 5.39}}, {"relaxed_in": "r2SCAN", "place": "the interior of TiN", "sort": "as an interstitial", "height_over_the_boundary_A": 8.5, "neighbours": "4 Ti at 2.00 to 2.02 Å", "counts_as_the_interface": false, "energy_eV": {"r2SCAN": 5.64}}], "change_in_an_electrons_potential_energy": {"about": "In r²SCAN, with the dopant on that lowest site: the median over the other atoms in slices of 4 Å, against the deep atoms of Si.", "height_over_the_boundary_A": [-30, -26, -21, -18, -15, -11, -6, -2, 2, 6, 11, 15], "eV": [0.0, 0.0, 0.0, 0.0, 0.0, 0.0, 0.0, 0.01, -0.02, -0.03, -0.03, -0.03]}, "structures": {"about": "Cartesian positions in Å, both relaxed in r²SCAN. The doped one has the lowest site at the interface, and began from PET-MAD's relaxed structure. Atoms count from 1.", "cell": [[3.8496, 7.6993, 0.0], [-7.6993, 3.8496, 0.0], [0.0, 0.0, 61.0836]], "boundary_z": 38.74, "held_atoms": [1, 2, 9, 10, 17, 18, 25, 26, 33, 34, 41, 42, 43, 44, 45, 46, 47, 48, 49, 50, 180, 181, 182, 183, 190, 191, 192, 193, 200, 201, 202, 203, 210, 211, 212, 213, 220, 221, 222, 223, 230, 231, 232, 233, 240, 241, 242, 243, 250, 251, 252, 253], "clean": ["Si 1.914 4.133 7.873", "Si -3.861 3.785 9.159", "Si -3.861 5.714 10.517", "Si -1.936 1.902 11.876", "Si -1.936 3.827 13.236", "Si -3.861 11.524 14.596", "Si -0.011 1.899 15.957", "Si -1.936 9.599 17.317", "Si 1.914 7.982 7.873", "Si -3.861 7.634 9.159", "Si -3.861 9.564 10.517", "Si -1.936 5.752 11.876", "Si -1.936 7.677 13.236", "Si -0.011 3.824 14.596", "Si -0.011 5.749 15.957", "Si -5.786 5.750 17.317", "Si -1.936 4.133 7.873", "Si -3.861 11.484 9.159", "Si -0.011 1.864 10.517", "Si -1.936 9.601 11.876", "Si -5.786 3.827 13.236", "Si -0.011 7.674 14.596", "Si -0.011 9.599 15.957", "Si 1.914 5.750 17.317", "Si -1.936 7.982 7.873", "Si -0.011 3.785 9.159", "Si -0.011 5.714 10.518", "Si -5.786 5.752 11.876", "Si 1.914 3.827 13.236", "Si -3.861 3.824 14.596", "Si -3.861 5.749 15.957", "Si -1.936 1.900 17.317", "Si -5.786 4.133 7.873", "Si -0.011 7.634 9.159", "Si -0.011 9.563 10.517", "Si 1.914 5.752 11.876", "Si 1.914 7.677 13.236", "Si -3.861 7.674 14.596", "Si -3.861 9.599 15.957", "Si -1.936 5.750 17.317", "H 1.915 5.606 7.671", "H -5.786 7.416 6.500", "H -1.936 1.756 7.670", "H 1.914 7.415 6.500", "H -1.935 3.566 6.500", "H -1.937 5.606 7.671", "H -1.935 9.455 7.669", "H -1.936 7.415 6.500", "H -5.785 5.606 7.670", "H -5.785 3.566 6.500", "Si -5.786 3.825 18.677", "Si -0.011 7.674 20.039", "Si -0.011 9.599 21.399", "Si 1.915 5.751 22.760", "Si 1.915 7.676 24.121", "Si -3.861 7.675 25.482", "Si -3.862 9.599 26.844", "Si -1.931 5.741 28.196", "Si -1.934 7.659 29.558", "Si -0.016 3.816 30.934", "Si 1.914 3.825 18.678", "Si -3.861 3.825 20.038", "Si -3.861 5.749 21.398", "Si -1.936 1.901 22.760", "Si -1.936 3.825 24.122", "Si -3.859 11.525 25.483", "Si -0.005 1.902 26.842", "Si -1.939 9.595 28.207", "Si -5.783 3.824 29.566", "Si -0.009 7.675 30.918", "Si 1.913 7.675 18.677", "Si -3.861 7.674 20.038", "Si -3.861 9.600 21.397", "Si -1.937 5.749 22.760", "Si -1.938 7.676 24.118", "Si -0.008 3.824 25.478", "Si -0.011 5.751 26.834", "Si -5.781 5.755 28.209", "Si 1.908 3.840 29.565", "Si -3.853 3.817 30.923", "Si -1.936 3.825 18.677", "Si 3.838 7.675 20.037", "Si -0.012 1.901 21.398", "Si -1.937 9.600 22.758", "Si -5.787 3.825 24.118", "Si -0.014 7.677 25.477", "Si -0.017 9.600 26.839", "Si 1.908 5.758 28.200", "Si 1.912 7.689 29.554", "Si -3.861 7.680 30.913", "Si -1.936 7.675 18.678", "Si -0.011 3.826 20.038", "Si -0.011 5.750 21.400", "Si -5.786 5.750 22.758", "Si -5.783 7.674 24.118", "Si -3.864 3.826 25.480", "Si -3.860 5.749 26.842", "Si -1.937 1.904 28.191", "Si -1.932 3.818 29.560", "Si 3.833 7.691 30.916", "Si -0.006 5.750 32.273", "Si -5.789 5.695 33.697", "Si -5.741 7.621 35.017", "Si -3.733 3.901 36.482", "Si -2.963 5.871 37.786", "Si -0.008 9.591 32.292", "Si 1.953 5.672 33.599", "Si 1.962 7.546 34.968", "Si -3.819 7.685 36.459", "Si -4.519 9.461 37.886", "Si -3.897 5.752 32.265", "Si -1.945 1.863 33.666", "Si -1.974 3.901 34.882", "Si 3.793 7.596 36.510", "Si -0.721 1.951 37.392", "Si -3.832 9.616 32.261", "Si -1.969 5.829 33.581", "Si -1.963 7.769 34.954", "Si -0.063 3.838 36.191", "Si -0.361 5.757 37.490", "Si -0.013 1.894 32.314", "Si -1.927 9.694 33.662", "Si -5.761 3.837 35.187", "Si -0.009 7.681 36.215", "Si -3.103 1.850 37.394", "Ti -3.265 11.116 39.940", "N -3.273 6.156 39.576", "Ti -4.254 9.092 41.889", "N -4.216 4.264 41.935", "Ti -5.172 7.151 44.004", "N -1.339 10.040 44.079", "Ti -2.174 8.205 39.939", "N -2.282 3.321 39.925", "Ti -3.243 6.187 41.915", "N 0.590 9.084 41.991", "Ti -4.233 4.269 44.041", "N -0.373 7.150 44.073", "Ti 0.635 9.079 39.910", "N 0.604 4.201 39.901", "Ti -0.355 7.158 41.972", "N -0.377 2.329 41.990", "Ti -1.345 5.231 44.060", "N 2.508 8.107 44.085", "Ti 1.414 6.198 39.751", "N -6.136 5.215 39.842", "Ti 0.592 4.277 41.978", "N -3.269 11.005 41.937", "Ti -0.367 2.331 44.083", "N -4.231 9.076 44.028", "Ti -5.302 7.080 39.928", "N -1.349 10.057 39.869", "Ti -6.168 5.240 41.971", "N -2.304 8.118 41.919", "Ti -3.266 10.995 44.045", "N -3.260 6.191 44.039", "Ti -4.230 4.161 39.938", "N -0.396 7.240 39.908", "Ti -1.325 10.029 41.971", "N -1.330 5.224 41.949", "Ti -2.305 8.112 44.018", "N -2.299 3.304 44.088", "Ti -1.272 5.145 39.907", "N 2.490 8.087 39.914", "Ti -2.272 3.283 42.001", "N 1.547 6.181 41.914", "Ti 0.589 9.085 44.088", "N 0.589 4.263 44.076", "Ti -0.381 2.341 39.912", "N -4.165 9.104 39.673", "Ti 2.481 8.090 41.983", "N -5.184 7.148 41.913", "Ti 1.546 6.180 44.089", "N -6.149 5.225 44.077", "Ti -6.142 5.226 46.181", "N -2.302 8.113 46.146", "Ti -3.265 11.001 48.260", "N -3.265 6.190 48.271", "Ti -4.226 9.077 50.367", "N -4.226 4.264 50.373", "Ti -5.188 7.151 52.482", "N -1.338 10.038 52.482", "Ti -6.150 5.226 54.584", "N -2.300 8.113 54.584", "Ti -1.346 10.042 46.184", "N -1.339 5.227 46.161", "Ti -2.299 8.114 48.263", "N -2.303 3.304 48.284", "Ti -3.263 6.188 50.359", "N 0.586 9.075 50.373", "Ti -4.225 4.263 52.482", "N -0.376 7.151 52.482", "Ti -1.338 10.038 54.584", "N -1.338 5.226 54.584", "Ti -2.306 3.307 46.174", "N 1.550 6.188 46.165", "Ti 0.587 9.073 48.261", "N 0.589 4.264 48.280", "Ti -0.374 7.151 50.381", "N -0.375 2.339 50.373", "Ti -1.338 5.226 52.482", "N 2.512 8.113 52.482", "Ti -2.300 3.301 54.584", "N 1.549 6.188 54.584", "Ti 2.517 8.108 46.173", "N -5.186 7.152 46.142", "Ti 1.548 6.187 48.251", "N -6.147 5.226 48.279", "Ti 0.587 4.264 50.379", "N -3.262 11.000 50.373", "Ti -0.376 2.339 52.482", "N -4.225 9.076 52.482", "Ti 2.512 8.113 54.584", "N -5.188 7.151 54.584", "Ti -4.223 9.068 46.177", "N -4.225 4.265 46.152", "Ti -5.189 7.150 48.266", "N -1.340 10.038 48.279", "Ti -6.152 5.225 50.368", "N -2.301 8.113 50.373", "Ti -3.263 11.000 52.482", "N -3.263 6.188 52.482", "Ti -4.225 9.076 54.584", "N -4.225 4.264 54.584", "Ti -3.266 6.192 46.184", "N 0.586 9.075 46.175", "Ti -4.225 4.263 48.262", "N -0.379 7.150 48.282", "Ti -1.337 10.037 50.367", "N -1.339 5.226 50.372", "Ti -2.300 8.113 52.482", "N -2.300 3.301 52.482", "Ti -3.263 6.188 54.584", "N 0.587 9.076 54.584", "Ti -0.383 7.153 46.168", "N -0.375 2.338 46.175", "Ti -1.338 5.227 48.262", "N 2.513 8.112 48.284", "Ti -2.300 3.300 50.382", "N 1.549 6.188 50.369", "Ti 0.587 9.076 52.482", "N 0.587 4.263 52.482", "Ti -0.376 7.151 54.584", "N -0.376 2.339 54.584", "Ti 0.592 4.261 46.172", "N -3.265 10.998 46.151", "Ti -0.376 2.342 48.261", "N -4.224 9.073 48.274", "Ti 2.510 8.113 50.382", "N -5.187 7.150 50.374", "Ti 1.549 6.188 52.482", "N -6.150 5.226 52.482", "Ti 0.587 4.264 54.584", "N -3.263 11.000 54.584"], "doped": ["Si 1.914 4.133 7.767", "Si -3.861 3.785 9.052", "Si -3.874 5.713 10.412", "Si -1.953 1.900 11.771", "Si -1.963 3.824 13.132", "Si -3.892 11.519 14.493", "Si -0.053 1.894 15.854", "Si -1.981 9.593 17.216", "Si 1.914 7.982 7.766", "Si -3.861 7.634 9.052", "Si -3.874 9.563 10.411", "Si -1.953 5.749 11.772", "Si -1.963 7.674 13.132", "Si -0.042 3.820 14.493", "Si -0.053 5.744 15.854", "Si -5.831 5.743 17.215", "Si -1.936 4.133 7.767", "Si -3.861 11.484 9.052", "Si -0.025 1.864 10.411", "Si -1.953 9.599 11.771", "Si -5.813 3.824 13.132", "Si -0.042 7.669 14.493", "Si -0.053 9.594 15.854", "Si 1.869 5.743 17.216", "Si -1.936 7.982 7.766", "Si -0.011 3.785 9.052", "Si -0.025 5.713 10.412", "Si -5.803 5.749 11.771", "Si 1.886 3.824 13.132", "Si -3.892 3.820 14.493", "Si -3.902 5.744 15.854", "Si -1.981 1.893 17.215", "Si -5.786 4.133 7.767", "Si -0.011 7.634 9.052", "Si -0.025 9.563 10.411", "Si 1.897 5.749 11.771", "Si 1.886 7.674 13.132", "Si -3.892 7.669 14.493", "Si -3.902 9.594 15.854", "Si -1.981 5.743 17.216", "H 1.915 5.606 7.564", "H -5.786 7.416 6.394", "H -1.936 1.756 7.563", "H 1.914 7.415 6.394", "H -1.935 3.566 6.394", "H -1.937 5.606 7.564", "H -1.935 9.455 7.562", "H -1.936 7.415 6.393", "H -5.785 5.606 7.564", "H -5.785 3.566 6.394", "Si -5.841 3.818 18.577", "Si -0.070 7.666 19.939", "Si -0.081 9.590 21.300", "Si 1.841 5.739 22.662", "Si 1.830 7.664 24.024", "Si -3.948 7.661 25.385", "Si -3.961 9.585 26.748", "Si -2.035 5.722 28.099", "Si -2.049 7.642 29.454", "Si -0.131 3.794 30.848", "Si 1.858 3.818 18.577", "Si -3.920 3.816 19.938", "Si -3.930 5.739 21.299", "Si -2.009 1.889 22.662", "Si -2.020 3.813 24.024", "Si -3.948 11.512 25.387", "Si -0.105 1.888 26.748", "Si -2.040 9.582 28.109", "Si -5.894 3.808 29.474", "Si -0.131 7.650 30.814", "Si 1.858 7.667 18.577", "Si -3.920 7.665 19.938", "Si -3.932 9.590 21.298", "Si -2.010 5.738 22.662", "Si -2.021 7.664 24.021", "Si -0.095 3.811 25.382", "Si -0.108 5.737 26.739", "Si -5.883 5.738 28.114", "Si 1.793 3.821 29.472", "Si -3.972 3.803 30.839", "Si -1.992 3.818 18.577", "Si 3.779 7.666 19.938", "Si -0.082 1.891 21.299", "Si -2.011 9.588 22.659", "Si -5.872 3.813 24.020", "Si -0.101 7.663 25.381", "Si -0.114 9.587 26.743", "Si 1.807 5.741 28.107", "Si 1.802 7.672 29.463", "Si -3.975 7.665 30.814", "Si -1.992 7.667 18.577", "Si -0.070 3.817 19.938", "Si -0.081 5.741 21.301", "Si -5.859 5.738 22.660", "Si -5.867 7.662 24.021", "Si -3.952 3.812 25.381", "Si -3.960 5.733 26.745", "Si -2.040 1.890 28.100", "Si -2.046 3.803 29.474", "Si 3.721 7.676 30.828", "Si -0.134 5.733 32.183", "Si -5.904 5.706 33.617", "Si -5.918 7.645 34.946", "Si -3.877 3.832 36.406", "Si -3.169 5.834 37.686", "Si -0.140 9.560 32.188", "Si 1.821 5.671 33.508", "Si 1.819 7.524 34.904", "Si -3.962 7.633 36.338", "Si -4.234 9.477 37.771", "Si -4.016 5.748 32.177", "Si -2.089 1.820 33.568", "Si -2.140 3.851 34.780", "Si 3.731 7.642 36.371", "Si -0.825 1.932 37.368", "Si -3.960 9.597 32.166", "Si -2.093 5.798 33.499", "Si -2.084 7.740 34.867", "Si -0.257 3.801 36.107", "Si -0.836 5.696 37.330", "Si -0.137 1.874 32.236", "Si -2.058 9.664 33.560", "Si -5.857 3.821 35.061", "Si -0.158 7.626 36.176", "Si -3.226 1.795 37.353", "Ti -3.212 11.108 39.951", "N -3.283 6.157 39.514", "Ti -4.199 9.073 41.901", "N -4.193 4.264 41.927", "Ti -5.160 7.159 44.000", "N -1.318 10.042 44.073", "Ti -2.120 8.172 39.920", "N -2.260 3.321 39.905", "Ti -3.222 6.177 41.916", "N 0.615 9.085 41.987", "Ti -4.214 4.270 44.043", "N -0.357 7.153 44.076", "Ti 0.649 9.092 39.901", "N 0.625 4.234 39.870", "Ti -0.360 7.137 41.967", "N -0.355 2.336 41.981", "Ti -1.317 5.232 44.065", "N 2.531 8.114 44.086", "Ti 1.489 6.287 39.935", "N -6.122 5.221 39.838", "Ti 0.590 4.249 41.974", "N -3.239 11.002 41.939", "Ti -0.352 2.329 44.079", "N -4.207 9.075 44.030", "Ti -5.288 7.085 39.915", "N -1.321 10.051 39.868", "Ti -6.131 5.243 41.967", "N -2.278 8.116 41.907", "Ti -3.244 10.995 44.042", "N -3.241 6.191 44.030", "Ti -4.200 4.161 39.923", "N -0.329 7.197 39.887", "Ti -1.291 10.031 41.970", "N -1.311 5.229 41.941", "Ti -2.286 8.116 44.004", "N -2.279 3.305 44.084", "Ti -1.225 5.141 39.854", "N 2.528 8.085 39.911", "Ti -2.252 3.313 41.993", "N 1.573 6.190 41.942", "Ti 0.605 9.084 44.086", "N 0.608 4.267 44.075", "Ti -0.377 2.316 39.892", "N -4.129 9.103 39.522", "Ti 2.523 8.136 42.000", "N -5.159 7.151 41.903", "Ti 1.574 6.187 44.043", "N -6.129 5.227 44.073", "Ti -6.129 5.227 46.179", "N -2.287 8.114 46.137", "Ti -3.253 11.001 48.258", "N -3.254 6.192 48.269", "Ti -4.220 9.076 50.358", "N -4.221 4.264 50.372", "Ti -5.188 7.151 52.482", "N -1.338 10.038 52.482", "Ti -6.150 5.226 54.584", "N -2.300 8.113 54.584", "Ti -1.328 10.037 46.179", "N -1.324 5.229 46.159", "Ti -2.288 8.117 48.261", "N -2.292 3.305 48.283", "Ti -3.257 6.188 50.361", "N 0.591 9.076 50.371", "Ti -4.225 4.263 52.482", "N -0.376 7.151 52.482", "Ti -1.338 10.038 54.584", "N -1.338 5.226 54.584", "Ti -2.286 3.313 46.171", "N 1.564 6.189 46.154", "Ti 0.598 9.077 48.256", "N 0.600 4.265 48.278", "Ti -0.371 7.151 50.372", "N -0.370 2.339 50.373", "Ti -1.338 5.226 52.482", "N 2.512 8.113 52.482", "Ti -2.300 3.301 54.584", "N 1.549 6.188 54.584", "Ti 2.526 8.107 46.171", "N -5.170 7.153 46.137", "Ti 1.559 6.191 48.261", "N -6.137 5.228 48.277", "Ti 0.591 4.265 50.372", "N -3.257 11.001 50.372", "Ti -0.376 2.339 52.482", "N -4.225 9.076 52.482", "Ti 2.512 8.113 54.584", "N -5.188 7.151 54.584", "Ti -4.209 9.071 46.187", "N -4.209 4.267 46.149", "Ti -5.181 7.151 48.261", "N -1.331 10.039 48.278", "Ti -6.146 5.227 50.368", "N -2.296 8.113 50.373", "Ti -3.263 11.000 52.482", "N -3.263 6.188 52.482", "Ti -4.225 9.076 54.584", "N -4.225 4.264 54.584", "Ti -3.251 6.199 46.177", "N 0.602 9.077 46.172", "Ti -4.217 4.263 48.258", "N -0.368 7.151 48.280", "Ti -1.331 10.039 50.370", "N -1.333 5.227 50.371", "Ti -2.300 8.113 52.482", "N -2.300 3.301 52.482", "Ti -3.263 6.188 54.584", "N 0.587 9.076 54.584", "Ti -0.367 7.149 46.179", "N -0.360 2.341 46.170", "Ti -1.326 5.226 48.256", "N 2.523 8.111 48.282", "Ti -2.294 3.302 50.383", "N 1.555 6.189 50.372", "Ti 0.587 9.076 52.482", "N 0.587 4.263 52.482", "Ti -0.376 7.151 54.584", "N -0.376 2.339 54.584", "Ti 0.610 4.267 46.174", "N -3.249 11.000 46.149", "Ti -0.366 2.339 48.260", "N -4.215 9.074 48.271", "Ti 2.516 8.114 50.380", "N -5.182 7.151 50.372", "Ti 1.549 6.188 52.482", "N -6.150 5.226 52.482", "Ti 0.587 4.264 54.584", "N -3.263 11.000 54.584", "F 1.800 5.935 37.825"]}, "run_times": ["r²SCAN relaxation in our DFT code, 28 runs (253 to 254 atoms): 584 to 1,667 s each on 16 vCPUs (AMD EPYC).", "search of the dopant's sites with the learned potential PET-MAD (253 atoms): 886 s on 16 vCPUs (Intel Xeon).", "r²SCAN single point in our DFT code, 11 runs (2 to 254 atoms): 3 to 199 s each on 16 vCPUs (AMD EPYC).", "r²SCAN relaxation in our DFT code, 5 runs (254 to 507 atoms): 919 to 1,552 s each on 32 vCPUs (AMD EPYC).", "r²SCAN single point in our DFT code, 12 runs (253 to 507 atoms): 475 to 1,266 s each on 32 vCPUs (AMD EPYC).", "HSE06 single point in our DFT code, 10 runs (253 to 254 atoms): 296 to 420 s each on 32 vCPUs (AMD EPYC).", "run in our DFT code that needed a larger machine, 2 runs (507 atoms): 1,621 to 1,643 s each on 32 vCPUs (AMD EPYC).", "r²SCAN relaxation in our DFT code (507 atoms): 996 s on 60 vCPUs (Intel Xeon).", "run in our DFT code that needed a larger machine (507 atoms): 1,061 s on 60 vCPUs (Intel Xeon).", "r²SCAN single point in our DFT code (507 atoms): 1,355 s on 60 vCPUs (Intel Xeon).", "r²SCAN band edges of a bulk crystal in our DFT code, 2 runs (2 atoms): 5 s each on 16 vCPUs (AMD EPYC).", "HSE06 band edges of a bulk crystal in our DFT code (2 atoms): 7 s on 16 vCPUs (AMD EPYC)."]}